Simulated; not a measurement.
{"formula": "Ca2MgCl6", "space_group": "C2/m", "property": "effective masses", "method": {"name": "r²SCAN+rVV10 without spin–orbit coupling or phonons, as the bare bands' conductivity masses, averaged over each edge's carriers at 300 K", "program": "The DFT code and BoltzTraP2 26.3.1", "known_error": "In our tests against HSE06 with spin–orbit coupling, r²SCAN's mean masses were 8% off for the electrons of 12 semiconductors and 13% off for the holes of nine, which were mostly too light."}, "notes": ["A carrier's mass is the harmonic mean over directions.", "The distance to the next band is the least at one k-point, among the states within 0.1 eV of the edge.", "Coordinates of k are in the reciprocal axes of the conventional cell.", "The remaining notes are on the crystal's structure and ground state.", "The gap of a halide in r²SCAN+rVV10 is typically 25 to 35% too narrow, by our tests."], "caution": "Some of these results are doubtful; see the notes after them.", "structure": {"cell": {"a": 13.408, "b": 3.913, "c": 9.025, "beta": 100.46}, "sites": [["Ca", "4i", 0.331, 0, 0.6785], ["Mg", "2a", 0, 0, 0], ["Cl", "4i", 0.0259, 0, 0.2797], ["Cl", "4i", 0.3107, 0, 0.3704], ["Cl", "4i", 0.3731, 0, 0.9854]], "relaxed_in": "r²SCAN+rVV10", "starting_structure": "a calculated one from the Alexandria database"}, "values": {"electron_mass_mₑ": 1.2, "electron_masses_by_direction_mₑ": {"along b": 0.53, "at 4° from a": 1.7, "at 4° from the normal to the ab plane": 9.3}, "electron_mass_within_layers_mₑ": 0.93, "electron_density_of_states_mass_mₑ": 1.9, "effective_density_of_conduction_states_at_300_K_per_cm3": 6.7e+19, "conduction_bottom_at": "zone-boundary point k = (1, 0, 0)", "distance_to_the_next_conduction_band_eV": 0.17, "hole_mass_mₑ": 1.7, "hole_masses_by_direction_mₑ": {"at 6° from [10−1]": 0.79, "at 24° from the normal to the ab plane": 4.2, "along b": 4.2}, "hole_mass_within_layers_mₑ": 4.1, "hole_density_of_states_mass_mₑ": 2.4, "effective_density_of_valence_states_at_300_K_per_cm3": 9.2e+19, "valence_top_at": "Γ", "distance_to_the_next_valence_band_eV": 0.14}, "ground_state": {"method": "r²SCAN+rVV10", "program": "dft", "energy_above_hull_meV_per_atom": 41, "magnetic_order": "none"}, "notes_on_the_results": {"notes": ["HSE06 puts the conduction bottom at Γ, so the electrons' masses may differ from these.", "The remaining notes are on the crystal's structure and ground state.", "Started from a learned potential's guess instead, DFT relaxes the crystal into another form, with space group C2/m and 25.58 Å³ per atom, which is 4 meV per atom lower."]}, "run_times": {"this_property": ["r²SCAN+rVV10 single point with band energies, 5 runs (9 atoms, 48 k-points): from 8 s (bands at 69 k-points) to 15 s (bands at 320 k-points) on 16 vCPUs (Intel Xeon), summing to 55 s.", "BoltzTraP2, band interpolation and Boltzmann transport (9 atoms, 6 bands, 586 irreducible k-points): 6 s on 4 vCPUs (AMD EPYC).", "Together these used 15 vCPU-minutes."]}}